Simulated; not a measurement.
{"formula": "W", "space_group": "Pm-3n", "property": "dilute substitutional solute", "of": {"solute": "Hf"}, "method": {"name": "r²SCAN supercell, relaxed in a fixed cell and corrected for its strain", "program": "dft", "known_error": "In pure non-magnetic metals, plain r²SCAN missed 22 measured heats of solution by 0.13 eV on average and up to 0.5, 32 changes of volume by 0.6 Å³ and up to 3.8, with transition metals' the worst, and 18 bindings with a vacancy by 0.07 eV and up to 0.2, and all three heats at saturation were 0.3 to 0.7 eV too high."}, "notes": ["One atom of Hf took the place of one of W in a supercell of 64 atoms that repeats every 10.1 Å, and the atoms were relaxed in the fixed cell. Each of two unlike sites was calculated.", "No site between the atoms was calculated. Each relaxation kept its starting symmetry, so a lower form with less would have been missed. Zero-point motion and the entropy of vibrations are left out.", "An element's sites are numbered in the order in which the structure lists them.", "The values leave out spin–orbit coupling.", "The remaining notes are on the crystal's structure and ground state.", "A real form can lie above another if it is made at high pressure or temperature. DFT can also misrank two forms, as r²SCAN puts rutile above anatase, and hcp Co above bcc."], "values": {"replaces": "W", "site": ["W", "6c", 0.25, 0, 0.5], "heat_of_solution_from_its_element_eV": 0.21, "the_same_with_the_replaced_atom_put_in_its_reference_form_eV": 0.1, "heat_of_solution_at_saturation_eV": null, "change_of_volume_Å3_per_solute_atom": 3.8, "strongest_binding_with_a_neighbouring_vacancy_that_is_not_rare_eV": 0.61}, "structure": {"cell": {"a": 5.054}, "sites": [["W", "2a", 0, 0, 0], ["W", "6c", 0.25, 0, 0.5]], "relaxed_in": "r²SCAN", "starting_structure": "a calculated one from the Open Quantum Materials Database"}, "ground_state": {"method": "r²SCAN", "program": "dft", "energy_above_hull_meV_per_atom": 111, "magnetic_order": "none"}, "notes_on_the_results": {"notes": ["Its heat of solution on W2 is 0.10 eV, counted from hcp Hf (space group P6_3/mmc). It would be 0.72 eV on W1. At saturation the heat on W2 is 0.60 eV, with a chemical potential, counted from the element at 0 K, of −0.50 eV for Hf, in equilibrium with solid HfW₂ from the Materials Project. The higher that is, the less dissolves. The heats in these notes put the replaced atom in its element's reference form, which by this method lies 110 meV per atom below the host. That lowers them by as much, or by more where a compound sets one. The heat at saturation isn't settled for this form of the host, and is only for information.", "Relaxing moves the nearest atoms: 6 W by 0.04 Å outwards on average. By the cell's stress and the host's bulk modulus, each atom of Hf would swell the crystal by 3.8 Å³, or 23% of a mean atom's volume. No moment was put on the solute.", "Its binding energy with a vacancy of W2 at 2.53 Å is 0.61 eV, so they attract. There the Hf, which is on W2, moves 0.24 Å towards the empty site. With other neighbours it is 0.09 eV for W1 at 2.83 Å. Each is counted from the solute and the vacancy in cells of their own, with every cell corrected for its strain. A lone vacancy takes 3.74 eV on W2 and 4.17 eV on W1. A kind that takes over 0.3 eV more than the cheapest is rare, and its binding doesn't count.", "The remaining notes are on the crystal's structure and ground state.", "The crystal lies 111 meV per atom above another structure of this formula, a measured one (COD 9006486) in space group Im-3m."]}, "run_times": {"this_property": ["Choice of a supercell: 2 s on 16 vCPUs (AMD EPYC).", "r²SCAN single point, 3 runs (8 atoms, 1,024 k-points): 7 to 11 s each on 4 vCPUs (AMD EPYC), summing to 27 s.", "r²SCAN single point, 12 runs: from 31 s (63 atoms, 3×3×3 k-mesh, spin-polarised) to 4.8 min (63 atoms, 128 k-points) on 16 vCPUs (AMD EPYC), summing to 24 min.", "r²SCAN relaxation in a fixed cell, 12 runs (3×3×3 k-mesh): from 20 s (64 atoms, 3 steps) to 2.0 min (63 atoms, 6 steps) on 16 vCPUs, summing to 12 min.", "Together these used 9.7 vCPU-hours.", "Its runs, timed or not, include those on the perfect crystal, but not any shared ones behind its elements' energies and its competing phases."]}}